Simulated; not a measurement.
{"title": "Selective deposition: binding and first reactions of Si₂H₆ [disilane] on amorphous Si₃N₄ with 4.3 NH₂ and 4.3 NH per nm²", "notation": "A star marks what is bound to the surface. SiH₃ is silyl.", "series": [{"series": "Selective deposition: Si₂H₆ [disilane] on each surface", "what_changes": "the surface"}, {"series": "Selective deposition: each precursor on amorphous Si₃N₄ with 4.3 NH₂ and 4.3 NH per nm²", "what_changes": "the precursor"}], "method": {"slab": "The slab was cut from a glass that learned NEP potentials quenched from the melt, and that r²SCAN+rVV10 relaxed to zero stress. Its lower part is held, and the cut bonds there are capped with H. The learned PET-MAD-S 1.6 annealed both the glass and the slab's top, and r²SCAN+rVV10 then chose among several forms. For this record DFT relaxed all but the 39 held atoms of the slab's 105 (Si₃₁N₄₆H₂₈), in a periodic cell of 10.73 by 10.87 Å at 87° (1.16 nm²) that is 27.5 Å high.", "dft": "Plane-wave PAW DFT, with a cutoff of 510 eV (around which the plane waves fade out), the Γ point alone, Gaussian smearing of 0.01 eV and a dipole correction. Each gas is one molecule in a box, at the same cutoff. Structures were converged on r²SCAN+rVV10's own forces, to 0.03 eV/Å unless a doubt says otherwise, by our optimiser, in which a learned potential only chooses the next point. Each energy is then a single point with a search for lower electronic states, magnetic ones included. The values in HSE06-D3(BJ), optB88-vdW, rev-vdW-DF2 and ωB97M-V are such single points on r²SCAN+rVV10's structures, and not those methods' own minima or saddles.", "search_for_poses": "Poses of the whole molecule were proposed by the learned potential PET-MAD-S 1.6.0 and another learned potential, from 240 starts and by brief heating. DFT relaxed 6 of the lowest. The bound state is the lowest that stayed whole, of those and of the reactions' own starts, and a lower one may exist.", "search_for_reactions": "The sorts of reaction were chosen by rule, from the molecule's groups and the face's sites. Each was searched with the potential PET-MAD (PET-MAD-S 1.6, learned from r²SCAN without spin), with D3(BJ) added, from many docked starts at a few sites of each kind and from the lowest poses, by climbing from half-made bonds and by driving them. A second search with a learned potential proposed further paths. DFT followed the likeliest paths of the likeliest sorts, going by their tops and by how firmly their products are held. A product is its own path's, and a lower one may lie at another site. A saddle has a negative curvature in DFT, and was followed down on both sides. No barrier was searched for between the gas, the bound state and a path's own start. A lower path, or another reaction altogether, may exist.", "warnings": "The optimiser's points go through the program's interface for dynamics, which can warn of a trajectory's energy whenever the search jumps to an unrelated structure. A real change of electronic state at a given structure shows against its single point, and is then listed as a doubt.", "states": "All of these are r²SCAN+rVV10's, unless a key names another method. An atom's number is its place in the cell, and a bonded neighbour is any atom within about 1.3 times the sum of the covalent radii, which at a saddle can be a mere contact. Energies count from the surface before the step, with any arriving gas far away. An imaginary wavenumber is from DFT's curvature along a direction that the optimiser's model gave, so its size is a lower limit. Bader's charges are left out where their basins were doubtful, and on a slab with covalent bonds between like atoms, where their signs can mislead. Löwdin's are on another scale, and are too positive by the electrons that their orbitals miss, as their mean shows. A slab's gap and edges are those of the whole thin slab at its k-points, surface states and underside included, so they aren't the material's own. Where a molecule has no bound empty level, its LUMO is a state of its box. The dipole is the whole cell's, and is positive where its positive end is on top. Lists of vibrations hold the other atoms still, and so can give a smaller imaginary one. Positions are those of the molecule and the atoms that hold it, with the vacuum along +z."}, "known_errors": ["This method's transition states missed our check against measurements: r²SCAN+rVV10 put 18 of 19, mostly of small molecules on silicon and metals, lower against the gas than experiments do, and was off by 0.38 eV on average (76% of their mean size, or 3.7 decades in a rate at 250 °C), and rev-vdW-DF2 by 0.30 eV (59%). A second check judged r²SCAN+rVV10's mean errors by pass marks that we fixed beforehand. Its measurements are mostly of small molecules, and its desorptions mostly of weakly bound ones, near 200 K. The 55 free-energy barriers to desorption from metals were 22% off, mostly too high, which passes, but is no better than guessing one value for all (rev-vdW-DF2 was 30% off, mostly too low, and misses). Without Au and Ag r²SCAN+rVV10's error is 32%, which would miss. The 31 on bare oxides and graphite were 18% off, which passes (rev-vdW-DF2 was 29% off, and misses). The 20 prefactors of desorption were 1.5 decades off, mostly too high, which only just passes, but is no better than guessing one value for all. The 16 free-energy barriers to a first reaction on metals were 26% off, mostly too low, which misses (rev-vdW-DF2 was 26% off, mostly too low, and misses). The 14 free-energy barriers to a layer's decomposition on metals were 51% off, mostly too high, which misses, and is no better than guessing one value for all (rev-vdW-DF2 was 50% off, and misses). The worst was four times too high, in a perfect layer that left its fragments no free site, and 3 more layers gave no value. The 10 chances that a precursor reacts at a collision were 4.2 decades off, too high in 8, which misses, and is no better than guessing one value for all (rev-vdW-DF2 was 4.0 decades off, too high in 8, and misses). About half of those references are our estimates from the dose that saturates a face, whereas the calculation is for its best site. The 12 chances that H₂ or CH₄ reacts at a collision with a metal were 1.6 decades off, too high in 12, which passes (rev-vdW-DF2 was 1.0 decades off, too high in 10, and passes). The 43 full layers' densities were 27% off, which misses. On metals the outcome was right for 42 of 43 molecules that react on heating, and 18 of 27 that leave whole, which misses. Another 5 of its slowest cases hadn't ended. No rate was checked for a precursor of Mo, Ru or Hf, on a native oxide, or for any precursor on a layer.", "In r²SCAN+rVV10, 39 bound states moved by 0.02 eV on average (1% of the binding), and by 0.2 eV at most. The tops of 34 fastest reactions moved by 0.11 eV (11% of the barrier): four were lower by 0.1 to 0.5 eV, and three were higher, the worst by 0.8 and 1.2 eV. Once a slower reaction's top fell by 0.5 eV, which made it the fastest. Both searches share their potentials and their rules for sites, so they can miss the same path.", "Outside the rates, energies are electronic ones, extrapolated to no smearing, with no zero-point, thermal or entropy terms and no spin–orbit coupling. They hold for this slab and coverage, and the slab's size wasn't varied for this case.", "The face is one ideal slab, without steps, defects or impurities other than any that its description names, and it carries one such molecule in each cell.", "These are calculated steps on ideal slabs, and no forecast of whether or where a film grows, even where the methods agree. A rule that we built on such steps called 22 of 50 published cases of selective deposition rightly (44%), where always saying “no selectivity” gets 25.", "The Si₃N₄ slab isn't in its lowest form. The values here count from the slab as it was prepared, unless they say otherwise."], "doubts": ["This is one patch of 1.2 nm² of one glass, whose sites differ from each other and from other patches'. Its top has tetrahedra that share an edge, which may be unusually reactive."], "binding": {"value": {"quantity": "adsorption energy, which is negative where it binds. With its sign turned it's the barrier to desorption, if none lies in the way of adsorption", "eV": {"r²SCAN+rVV10": -0.49, "HSE06-D3(BJ)": -0.65, "optB88-vdW": -0.6, "rev-vdW-DF2": -0.46, "ωB97M-V": -0.58}, "agreement": "The slab's 5 methods with dispersion agree on the sign, and span 0.19 eV, or 39% of r²SCAN+rVV10's value."}, "relaxed_poses_above_the_lowest_in_r²SCAN+rVV10_eV": "0.00, 0.01, 0.04, 0.04, 0.06, 0.08. These are the relaxations' own energies, before any search for a lower magnetic state.", "held_by": "no bond or hydrogen bond, going by distances", "shortest_distances_Å": {"its Si to the face's N": 3.07}, "states": {"the surface alone": {"bonded_neighbours_Å": {"N97": "H98 1.01, H99 1.01, Si63 1.72", "H101": "N100 1.01"}, "bader_charges_e": {"N97": -1.57, "H101": 0.38}, "loewdin_charges_e": {"N97": -0.89, "H101": 0.32, "mean of all atoms": 0.06}, "gap_eV": {"r²SCAN+rVV10": 3.77, "HSE06-D3(BJ)": 4.4}, "band_edges_from_the_vacuum_eV": {"r²SCAN+rVV10": {"highest_filled": -4.53, "lowest_empty": -0.76}, "HSE06-D3(BJ)": {"highest_filled": -5.15, "lowest_empty": -0.75}}, "dipole_e_Å": 0.48}, "the free molecule": {"bonded_neighbours_Å": {"Si106": "H107 1.48, H108 1.48, H109 1.48, Si110 2.33", "Si110": "H111 1.48, H113 1.48, H112 1.48, Si106 2.33"}, "loewdin_charges_e": {"Si106": 0.4, "Si110": 0.4, "mean of all atoms": 0.05}, "homo_lumo_gap_eV": {"r²SCAN+rVV10": 7.19, "HSE06-D3(BJ)": 7.47}}, "the bound molecule": {"bonded_neighbours_Å": {"N97": "H98 1.01, H99 1.01, Si63 1.74", "H101": "N100 1.01", "Si106": "H108 1.49, H107 1.49, H109 1.49, Si110 2.33", "Si110": "H113 1.48, H111 1.48, H112 1.50, Si106 2.33"}, "loewdin_charges_e": {"N97": -0.87, "H101": 0.31, "Si106": 0.39, "Si110": 0.38, "mean of all atoms": 0.06}, "gap_eV": {"r²SCAN+rVV10": 3.84, "HSE06-D3(BJ)": 4.5}, "dipole_e_Å": 0.35}}, "vibrations": {"method": "r²SCAN+rVV10, harmonic, with imaginary wavenumbers written as negative", "moving_atoms": "H6Si2", "zero_point_energy_less_the_reactants_eV": 0.05, "wavenumbers_per_cm": [2261, 2213, 2204, 2200, 2193, 2123, 974, 955, 942, 922, 904, 831, 636, 623, 461, 422, 409, 314, 172, 109, 85, 66, 57, 34]}, "positions_Å": "Si63 1.46 4.26 12.39; N97 1.55 4.99 13.97; H98 1.09 5.89 14.05; H99 1.24 4.38 14.72; N100 7.05 7.64 14.04; H101 6.51 6.82 14.32; Si106 3.07 7.07 16.40; H107 1.60 6.88 16.32; H108 3.43 7.13 17.84; H109 3.40 8.38 15.78; Si110 4.27 5.37 15.34; H111 3.75 4.00 15.62; H112 5.64 5.41 15.94; H113 4.44 5.62 13.90"}, "reactions": [{"sort": "exchange of its SiH₃ with the face's N–H", "equation": "N–H* + Si₂H₆ → N–SiH₃* + SiH₄", "reacting_bonds": {"where_the_path's_search_began": "at an NH₂ bonded to one Si, with that group's own hydrogen", "bonds_to_form": ["H99–Si110", "Si106–N97"], "bonds_to_break": ["N97–H99", "Si106–Si110"]}, "outcome": "One saddle was found on the path. Another proposed path has a saddle 0.16 eV lower in r²SCAN+rVV10, but was passed over, as its product was poorer or its other stages higher or not found.", "doubts": ["Some of these results are doubtful; see the notes after them."], "values": [{"quantity": "barrier, from the bound molecule to the highest saddle", "eV": {"r²SCAN+rVV10": 1.41, "HSE06-D3(BJ)": 1.33, "optB88-vdW": 1.39, "rev-vdW-DF2": 1.33, "ωB97M-V": 1.46}, "agreement": "The slab's 5 methods with dispersion span 0.13 eV, or 9% of r²SCAN+rVV10's value."}, {"quantity": "energy of the highest saddle, from the reactants apart", "eV": {"r²SCAN+rVV10": 0.92, "HSE06-D3(BJ)": 0.68, "optB88-vdW": 0.8, "rev-vdW-DF2": 0.87, "ωB97M-V": 0.89}, "agreement": "The slab's 5 methods with dispersion agree on the sign, and span 0.24 eV, or 26% of r²SCAN+rVV10's value."}, {"quantity": "reaction energy with all the products on the surface, from the reactants apart", "eV": {"r²SCAN+rVV10": -0.95, "HSE06-D3(BJ)": -1.04, "optB88-vdW": -1.1, "rev-vdW-DF2": -0.91, "ωB97M-V": -1.12}, "agreement": "The slab's 5 methods with dispersion agree on the sign, and span 0.21 eV, or 22% of r²SCAN+rVV10's value."}, {"quantity": "reaction energy with the by-product in the gas, from the reactants apart", "eV": {"r²SCAN+rVV10": -0.71, "HSE06-D3(BJ)": -0.74, "optB88-vdW": -0.8, "rev-vdW-DF2": -0.69, "ωB97M-V": -0.85}, "agreement": "The slab's 5 methods with dispersion agree on the sign, and span 0.16 eV, or 23% of r²SCAN+rVV10's value."}, {"quantity": "desorption energy of the by-product, which includes the surface's relaxation afterwards, with no barrier searched for", "eV": {"r²SCAN+rVV10": 0.24, "HSE06-D3(BJ)": 0.3, "optB88-vdW": 0.3, "rev-vdW-DF2": 0.22, "ωB97M-V": 0.27}, "agreement": "The slab's 5 methods with dispersion agree on the sign, and span 0.08 eV, or 33% of r²SCAN+rVV10's value."}], "states": [{"state": "the path's start", "is": "a minimum", "energy_eV": -0.49, "lengths_Å": {"H99–Si110": 3.68, "Si106–N97": 3.08, "N97–H99": 1.01, "Si106–Si110": 2.33}, "bonded_neighbours_Å": {"N97": "H98 1.01, H99 1.01, Si63 1.74", "H99": "N97 1.01", "Si106": "H109 1.48, H108 1.48, H107 1.50, Si110 2.33", "Si110": "H113 1.49, H112 1.49, H111 1.49, Si106 2.33"}, "loewdin_charges_e": {"N97": -0.87, "H99": 0.31, "Si106": 0.38, "Si110": 0.39, "mean of all atoms": 0.06}, "gap_eV": {"r²SCAN+rVV10": 3.84, "HSE06-D3(BJ)": 4.51}, "dipole_e_Å": 0.35}, {"state": "the saddle", "is": "a saddle", "energy_eV": 0.92, "lengths_Å": {"H99–Si110": 2.32, "Si106–N97": 1.84, "N97–H99": 1.06, "Si106–Si110": 3.07}, "angles_deg": {"N97–H99–Si110": 134, "Si106–Si110–H99": 46, "H99–N97–Si106": 95, "Si110–Si106–N97": 75}, "imaginary_wavenumber_per_cm": 171, "bonded_neighbours_Å": {"N97": "H98 1.03, H99 1.06, Si63 1.83, Si106 1.84", "H99": "N97 1.06", "Si106": "H108 1.47, H107 1.48, H109 1.51, N97 1.84", "Si110": "H113 1.50, H111 1.52, H112 1.52"}, "bader_charges_e": {"N97": -1.76, "H99": 0.41, "Si106": 2.77, "Si110": 1.54}, "loewdin_charges_e": {"N97": -0.77, "H99": 0.29, "Si106": 0.73, "Si110": -0.13, "mean of all atoms": 0.06}, "gap_eV": {"r²SCAN+rVV10": 2.79, "HSE06-D3(BJ)": 3.37}, "dipole_e_Å": -0.54}, {"state": "the path's end", "is": "a minimum", "energy_eV": -0.95, "lengths_Å": {"H99–Si110": 1.48, "Si106–N97": 1.72, "N97–H99": 3.16, "Si106–Si110": 4.92}, "bonded_neighbours_Å": {"N97": "H98 1.01, Si106 1.72, Si63 1.74", "H99": "Si110 1.48", "Si106": "H108 1.49, H107 1.49, H109 1.50, N97 1.72", "Si110": "H113 1.48, H99 1.48, H111 1.48, H112 1.49"}, "bader_charges_e": {"N97": -1.99, "H99": -0.69, "Si106": 2.91, "Si110": 2.77}, "loewdin_charges_e": {"N97": -0.95, "H99": -0.1, "Si106": 0.86, "Si110": 0.54, "mean of all atoms": 0.06}, "gap_eV": {"r²SCAN+rVV10": 3.88, "HSE06-D3(BJ)": 4.55}, "dipole_e_Å": 0.28}, {"state": "the surface after the step", "is": "a minimum", "lengths_Å": {"Si106–N97": 1.72}, "bonded_neighbours_Å": {"N97": "H98 1.01, Si106 1.72, Si63 1.74", "Si106": "H108 1.49, H107 1.49, H109 1.50, N97 1.72"}, "bader_charges_e": {"N97": -1.99, "Si106": 2.91}, "loewdin_charges_e": {"N97": -0.95, "Si106": 0.86, "mean of all atoms": 0.06}, "gap_eV": {"r²SCAN+rVV10": 3.9, "HSE06-D3(BJ)": 4.58}, "band_edges_from_the_vacuum_eV": {"r²SCAN+rVV10": {"highest_filled": -4.78, "lowest_empty": -0.88}, "HSE06-D3(BJ)": {"highest_filled": -5.4, "lowest_empty": -0.82}}, "dipole_e_Å": 0.31}, {"state": "the leaving gas", "is": "a molecule of SiH₄", "lengths_Å": {"H99–Si110": 1.48}, "bonded_neighbours_Å": {"H99": "Si110 1.48", "Si110": "H112 1.48, H99 1.48, H111 1.48, H113 1.48"}, "bader_charges_e": {"H99": -0.69, "Si110": 2.77}, "loewdin_charges_e": {"H99": -0.08, "Si110": 0.56, "mean of all atoms": 0.05}, "homo_lumo_gap_eV": {"r²SCAN+rVV10": 8.81, "HSE06-D3(BJ)": 9.02}}], "vibrations_at_its_top": {"method": "r²SCAN+rVV10, harmonic, with imaginary wavenumbers written as negative", "moving_atoms": "H8NSi2", "zero_point_energy_less_the_reactants_eV": -0.01, "wavenumbers_per_cm": [3288, 2807, 2264, 2218, 2118, 2071, 2041, 2007, 1543, 1136, 1023, 1005, 943, 937, 924, 845, 826, 745, 687, 590, 547, 495, 348, 269, 189, 185, 167, 121, 89, 66, 44, 32, -175]}, "positions_Å": {"the saddle": "Si63 1.45 4.23 12.30; N97 1.39 5.15 13.88; H98 1.22 6.12 13.60; H99 0.58 4.97 14.53; Si106 2.65 5.23 15.22; H107 2.86 6.55 15.87; H108 2.69 4.04 16.08; H109 3.86 5.10 14.32; Si110 -0.02 5.81 16.61; H111 -1.42 5.23 16.68; H112 -0.37 7.26 16.32; H113 0.36 5.89 18.06", "the surface after the step": "Si63 1.44 4.26 12.38; N97 1.45 4.99 13.96; H98 0.95 5.88 13.97; Si106 2.80 4.97 15.02; H107 2.56 5.98 16.09; H108 2.99 3.64 15.66; H109 4.10 5.31 14.37"}, "notes_on_the_results": {"doubts": ["Another proposed path, which might be lower, came to nothing in DFT. It reacted in another way first."]}}, {"sort": "exchange of its H with the face's N–H", "equation": "N–H* + Si₂H₆ → N–SiH₂(SiH₃)* + H₂", "reacting_bonds": {"where_the_path's_search_began": "at an NH₂ bonded to one Si, whose proton is passed on by an NH₂ bonded to one Si", "bonds_to_form": ["H104–H108", "Si106–N97", "H99–N103"], "bonds_to_break": ["N103–H104", "Si106–H108", "N97–H99"]}, "outcome": "Two saddles were found on the path.", "doubts": ["Some of these results are doubtful; see the notes after them."], "values": [{"quantity": "barrier, from the bound molecule to the highest saddle", "eV": {"r²SCAN+rVV10": 1.35, "HSE06-D3(BJ)": 1.37, "optB88-vdW": 1.44, "rev-vdW-DF2": 1.34, "ωB97M-V": 1.59}, "agreement": "The slab's 5 methods with dispersion span 0.25 eV, or 19% of r²SCAN+rVV10's value."}, {"quantity": "energy of the highest saddle, from the reactants apart", "eV": {"r²SCAN+rVV10": 0.86, "HSE06-D3(BJ)": 0.72, "optB88-vdW": 0.84, "rev-vdW-DF2": 0.88, "ωB97M-V": 1.01}, "agreement": "The slab's 5 methods with dispersion agree on the sign, and span 0.29 eV, or 34% of r²SCAN+rVV10's value."}, {"quantity": "reaction energy with all the products on the surface, from the reactants apart", "eV": {"r²SCAN+rVV10": -0.68, "HSE06-D3(BJ)": -0.8, "optB88-vdW": -0.82, "rev-vdW-DF2": -0.67, "ωB97M-V": -0.75}, "agreement": "The slab's 5 methods with dispersion agree on the sign, and span 0.15 eV, or 22% of r²SCAN+rVV10's value."}, {"quantity": "reaction energy with the by-product in the gas, from the reactants apart", "eV": {"r²SCAN+rVV10": -0.62, "HSE06-D3(BJ)": -0.72, "optB88-vdW": -0.74, "rev-vdW-DF2": -0.61, "ωB97M-V": -0.67}, "agreement": "The slab's 5 methods with dispersion agree on the sign, and span 0.13 eV, or 21% of r²SCAN+rVV10's value."}, {"quantity": "desorption energy of the by-product, which includes the surface's relaxation afterwards, with no barrier searched for", "eV": {"r²SCAN+rVV10": 0.06, "HSE06-D3(BJ)": 0.08, "optB88-vdW": 0.08, "rev-vdW-DF2": 0.06, "ωB97M-V": 0.07}, "agreement": "The slab's 5 methods with dispersion agree on the sign, and span 0.02 eV, about a value near zero."}], "notes": ["Where two minima follow each other on the path, the saddle between them wasn't located. They can differ in conformation or in bonding."], "states": [{"state": "saddle 2", "is": "a saddle", "energy_eV": 0.86, "lengths_Å": {"H104–H108": 1.3, "Si106–N97": 1.79, "H99–N103": 1.03, "N103–H104": 1.13, "Si106–H108": 1.71, "N97–H99": 3.45}, "angles_deg": {"N103–H104–H108": 175, "Si106–H108–H104": 105, "H108–Si106–N97": 86, "H99–N97–Si106": 92, "H104–N103–H99": 104, "N97–H99–N103": 71}, "imaginary_wavenumber_per_cm": 111, "bonded_neighbours_Å": {"N97": "H98 1.01, Si63 1.70, Si106 1.79", "H99": "N103 1.03", "N103": "H105 1.02, H99 1.03, H104 1.13, Si71 1.83", "H104": "N103 1.13", "Si106": "H107 1.52, H109 1.57, H108 1.71, N97 1.79, Si110 2.34", "H108": "Si106 1.71"}, "loewdin_charges_e": {"N97": -0.96, "H99": 0.35, "N103": -0.67, "H104": 0.29, "Si106": 0.62, "H108": -0.28, "mean of all atoms": 0.06}, "gap_eV": {"r²SCAN+rVV10": 3.44, "HSE06-D3(BJ)": 4.01}, "dipole_e_Å": -0.2}, {"state": "the path's end", "is": "a minimum", "energy_eV": -0.68, "lengths_Å": {"H104–H108": 0.74, "Si106–N97": 1.72, "H99–N103": 1.01, "N103–H104": 2.93, "Si106–H108": 3.68, "N97–H99": 4.29}, "bonded_neighbours_Å": {"N97": "H98 1.01, Si106 1.72, Si63 1.74", "H99": "N103 1.01", "N103": "H105 1.01, H99 1.01, Si71 1.72", "H104": "H108 0.74", "Si106": "H107 1.49, H109 1.50, N97 1.72, Si110 2.34", "H108": "H104 0.74"}, "loewdin_charges_e": {"N97": -0.94, "H99": 0.33, "N103": -0.88, "H104": 0.03, "Si106": 0.71, "H108": 0.04, "mean of all atoms": 0.06}, "gap_eV": {"r²SCAN+rVV10": 3.92, "HSE06-D3(BJ)": 4.61}, "dipole_e_Å": 0.27}, {"state": "the surface after the step", "is": "a minimum", "lengths_Å": {"Si106–N97": 1.72, "H99–N103": 1.01, "N97–H99": 4.31}, "bonded_neighbours_Å": {"N97": "H98 1.01, Si106 1.72, Si63 1.74", "H99": "N103 1.01", "N103": "H105 1.01, H99 1.01, Si71 1.72", "Si106": "H107 1.49, H109 1.50, N97 1.72, Si110 2.34"}, "loewdin_charges_e": {"N97": -0.94, "H99": 0.33, "N103": -0.88, "Si106": 0.72, "mean of all atoms": 0.06}, "gap_eV": {"r²SCAN+rVV10": 3.89, "HSE06-D3(BJ)": 4.59}, "band_edges_from_the_vacuum_eV": {"r²SCAN+rVV10": {"highest_filled": -4.84, "lowest_empty": -0.95}, "HSE06-D3(BJ)": {"highest_filled": -5.46, "lowest_empty": -0.87}}, "dipole_e_Å": 0.28}], "notes_on_the_results": {"doubts": ["Another proposed path, which might be lower, came to nothing in DFT. The path has a hump, at which no saddle was found."]}}], "rates": {"about": "Rates are by transition-state theory, from each named method's energies on r²SCAN+rVV10's structures, with a value for each temperature. The spread is the range of the methods' logarithms. rev-vdW-DF2 and optB88-vdW are close kin, so their agreement shows little. Gases are ideal, with their translation, rigid rotation, symmetry number and spin. Calculated vibrations are r²SCAN+rVV10's harmonic ones, of the whole molecule and of the surface's light atoms that it engages. A small imaginary one counts as real, and any under 50 cm⁻¹ is raised to that. Estimated vibrations come from a rule of ours, which turns a gas's rigid motions into soft vibrations and is fitted to calculated ones, so their prefactors are only typical ones. On 919 calculated states, most of them outside that fit, it misses the free energy's thermal part by 12% on average (about 13-fold in a rate at 280 °C), and by far more with bulky ligands, so it's shifted to match a like calculated state where there is one. Every site is taken to cover 0.2 nm², to match the calculated one, to ignore its neighbours and to trap each molecule that strikes it while it's empty. Desorption follows from that by detailed balance. “At once” marks a constant over kT/h, about 10¹³ s⁻¹, where this theory fails and no spread is given. A reaction's rate is how fast an unreacted site is converted for good, if that were its only reaction. A product can fall back until its by-product leaves, or until a further step uses it up, which is assumed to take a second. Only the time that a site spends unreacted is counted, so a rate can exceed that step's. The rate includes the wait for a molecule, so it can't exceed the collisions, and methods that all reach that limit may still differ on the barrier. Tunnelling, other conformers and a weakly bound molecule's free gliding are left out, so the spread isn't the whole error. These are single steps on an ideal face, and not rates of growth.", "celsius": [150, 250, 350, 450], "gas_pressure_Pa": 10, "log10_collisions_with_a_site_per_second": [4.5, 4.5, 4.4, 4.4], "the_whole_molecule": {"vibrations": "calculated", "entropy_of_adsorption_J_per_mol_K_at_250_C_and_1_bar": -146, "desorption": {"log10_prefactor_per_second_at_250_C": 15.9, "arrhenius_activation_energy_eV_at_250_C": {"r²SCAN+rVV10": 0.38, "rev-vdW-DF2": 0.34, "optB88-vdW": 0.48, "HSE06-D3(BJ)": 0.54, "ωB97M-V": 0.46}, "log10_rate_constant_per_second": {"r²SCAN+rVV10": [11.4, 12.3, 12.8, "at once"], "rev-vdW-DF2": [11.8, 12.6, 13.1, "at once"], "optB88-vdW": [10.1, 11.2, 12.0, 12.5], "HSE06-D3(BJ)": [9.4, 10.7, 11.5, 12.1], "ωB97M-V": [10.3, 11.4, 12.1, 12.6], "spread": [2.4, 1.9, 1.6, null]}}, "log10_share_of_sites_taken_if_it_did_not_react": {"r²SCAN+rVV10": [-6.9, -7.8, -8.4, -8.8], "rev-vdW-DF2": [-7.2, -8.1, -8.7, -9.0], "optB88-vdW": [-5.6, -6.8, -7.5, -8.1], "HSE06-D3(BJ)": [-4.9, -6.2, -7.1, -7.7], "ωB97M-V": [-5.8, -6.9, -7.7, -8.2], "spread": [2.3, 1.9, 1.6, 1.3]}}, "reactions": [{"equation": "N–H* + Si₂H₆ → N–SiH₃* + SiH₄", "vibrations": "calculated and estimated", "over_its_transition_state_from_the_bound_molecule": {"log10_prefactor_per_second_at_250_C": 12.7, "arrhenius_activation_energy_eV_at_250_C": {"r²SCAN+rVV10": 1.35, "rev-vdW-DF2": 1.27, "optB88-vdW": 1.33, "HSE06-D3(BJ)": 1.27, "ωB97M-V": 1.4}, "log10_rate_constant_per_second": {"r²SCAN+rVV10": [-3.3, -0.3, 1.8, 3.3], "rev-vdW-DF2": [-2.4, 0.5, 2.5, 3.9], "optB88-vdW": [-3.2, -0.1, 1.9, 3.4], "HSE06-D3(BJ)": [-2.5, 0.5, 2.4, 3.8], "ωB97M-V": [-4.0, -0.8, 1.4, 2.9], "spread": [1.6, 1.3, 1.1, 1.0]}}, "log10_reverse_rate_constant_per_second": {"r²SCAN+rVV10": [-9.4, -5.1, -2.1, 0.1], "rev-vdW-DF2": [-8.4, -4.2, -1.4, 0.6], "optB88-vdW": [-9.8, -5.4, -2.4, -0.2], "HSE06-D3(BJ)": [-7.7, -3.7, -1.0, 1.0], "ωB97M-V": [-11.1, -6.4, -3.2, -0.9], "spread": [3.4, 2.7, 2.2, 1.9]}, "desorption_of_its_by_product": {"log10_rate_constant_per_second": {"r²SCAN+rVV10": [12.6, "at once", "at once", "at once"], "rev-vdW-DF2": [12.8, "at once", "at once", "at once"], "optB88-vdW": [11.8, 12.4, 12.9, "at once"], "HSE06-D3(BJ)": [11.8, 12.5, 12.9, "at once"], "ωB97M-V": [12.2, 12.8, "at once", "at once"], "spread": [1.0, null, null, null]}}, "log10_chance_that_a_colliding_molecule_reacts_before_it_leaves": {"r²SCAN+rVV10": [-14.7, -12.5, -11.0, -9.9], "rev-vdW-DF2": [-14.1, -12.1, -10.6, -9.6], "optB88-vdW": [-13.3, -11.4, -10.0, -9.0], "HSE06-D3(BJ)": [-11.9, -10.2, -9.1, -8.2], "ωB97M-V": [-14.3, -12.2, -10.7, -9.7], "spread": [2.8, 2.3, 1.9, 1.7]}, "log10_rate_per_site_per_second_if_it_were_the_only_reaction": {"r²SCAN+rVV10": [-10.2, -8.1, -6.6, -5.5], "rev-vdW-DF2": [-9.6, -7.6, -6.2, -5.2], "optB88-vdW": [-8.8, -6.9, -5.6, -4.7], "HSE06-D3(BJ)": [-7.4, -5.8, -4.7, -3.8], "ωB97M-V": [-9.8, -7.7, -6.3, -5.3], "spread": [2.8, 2.3, 1.9, 1.7]}}, {"equation": "N–H* + Si₂H₆ → N–SiH₂(SiH₃)* + H₂", "vibrations": "calculated", "over_its_transition_state_from_the_bound_molecule": {"log10_prefactor_per_second_at_250_C": 11.5, "arrhenius_activation_energy_eV_at_250_C": {"r²SCAN+rVV10": 1.22, "rev-vdW-DF2": 1.21, "optB88-vdW": 1.32, "HSE06-D3(BJ)": 1.24, "ωB97M-V": 1.47}, "log10_rate_constant_per_second": {"r²SCAN+rVV10": [-3.1, -0.3, 1.6, 3.0], "rev-vdW-DF2": [-3.0, -0.2, 1.7, 3.0], "optB88-vdW": [-4.2, -1.2, 0.9, 2.3], "HSE06-D3(BJ)": [-3.3, -0.5, 1.4, 2.8], "ωB97M-V": [-6.0, -2.6, -0.4, 1.3], "spread": [3.0, 2.4, 2.1, 1.7]}}, "log10_reverse_rate_constant_per_second": {"r²SCAN+rVV10": [-8.6, -5.2, -2.8, -1.2], "rev-vdW-DF2": [-8.8, -5.3, -3.0, -1.3], "optB88-vdW": [-10.1, -6.4, -3.9, -2.1], "HSE06-D3(BJ)": [-8.4, -5.0, -2.7, -1.0], "ωB97M-V": [-11.3, -7.3, -4.7, -2.7], "spread": [2.9, 2.3, 2.0, 1.7]}, "desorption_of_its_by_product": {"log10_prefactor_per_second_at_250_C": 12.6, "log10_rate_constant_per_second": {"r²SCAN+rVV10": ["at once", 12.9, 12.9, 12.8], "rev-vdW-DF2": ["at once", 12.9, 12.9, 12.8], "optB88-vdW": [12.8, 12.8, 12.7, 12.7], "HSE06-D3(BJ)": [12.8, 12.8, 12.7, 12.7], "ωB97M-V": [12.8, 12.8, 12.8, 12.7], "spread": [null, 0.1, 0.2, 0.1]}}, "log10_chance_that_a_colliding_molecule_reacts_before_it_leaves": {"r²SCAN+rVV10": [-14.5, -12.5, -11.2, -10.2], "rev-vdW-DF2": [-14.7, -12.8, -11.4, -10.4], "optB88-vdW": [-14.3, -12.4, -11.1, -10.1], "HSE06-D3(BJ)": [-12.8, -11.2, -10.1, -9.3], "ωB97M-V": [-16.3, -14.0, -12.5, -11.3], "spread": [3.5, 2.8, 2.4, 2.0]}, "log10_rate_per_site_per_second_if_it_were_the_only_reaction": {"r²SCAN+rVV10": [-9.9, -8.1, -6.8, -5.8], "rev-vdW-DF2": [-10.2, -8.3, -7.0, -6.0], "optB88-vdW": [-9.8, -7.9, -6.7, -5.7], "HSE06-D3(BJ)": [-8.3, -6.7, -5.6, -4.9], "ωB97M-V": [-11.8, -9.6, -8.0, -6.9], "spread": [3.5, 2.9, 2.4, 2.0]}}]}, "run_times": ["placing of the adsorbate's starts, by geometry alone: 3 s on 4 vCPUs (AMD EPYC).", "relaxations with a learned potential, and not DFT, 2 runs (113 atoms): 2 to 34 s each on one shared H100.", "anneals by molecular dynamics, and relaxations with a learned potential, and not DFT, 3 runs (108 to 113 atoms): 13 to 50 s each on one shared H100.", "search for poses with the learned potential PET-MAD-S 1.6.0 and D3 (113 atoms): 1,825 s on 16 vCPUs (AMD EPYC).", "r²SCAN+rVV10 relaxation, with the learned potential PET-MAD choosing the steps, 14 runs (105 to 113 atoms): 28 to 68 s each on 16 vCPUs (AMD EPYC, Intel Xeon).", "r²SCAN+rVV10 single point, with a search for lower electronic states, 18 runs (105 to 113 atoms): 35 to 170 s each on 16 vCPUs (AMD EPYC, Intel Xeon).", "r²SCAN+rVV10 relaxation of a molecule in the DFT code, with the learned potential PET-MAD choosing the steps, 3 runs (2 to 8 atoms): 16 to 41 s each on 8 vCPUs (AMD EPYC, Intel Xeon).", "r²SCAN+rVV10 single point of a molecule in the DFT code, with a search for lower electronic states, 3 runs (2 to 8 atoms): 19 to 56 s each on 8 vCPUs (AMD EPYC, Intel Xeon).", "search for the step's paths with the learned potential PET-MAD and D3(BJ), 2 runs (113 atoms): 7,660 to 9,897 s each on 16 vCPUs (AMD EPYC).", "first guesses at the step's saddles with the learned potential PET-MAD and D3(BJ), 2 runs (113 atoms): 474 to 621 s each on 16 vCPUs (AMD EPYC).", "searches for saddles and their ends with a learned potential, and not DFT, 6 runs (113 atoms): 49 to 435 s each on one shared H100.", "turning groups about their bonds, with no energies, 2 runs: 2 to 4 s each on 4 vCPUs (AMD EPYC).", "checks of the proposed structures with the learned potential PET-MAD and D3(BJ), 2 runs (113 atoms): 202 to 242 s each on 8 vCPUs (AMD EPYC).", "r²SCAN+rVV10 search for saddles and their ends in the DFT code, with the learned potential PET-MAD choosing the steps, 2 runs (113 atoms): 2,836 to 6,427 s each on 32 vCPUs (AMD EPYC, Intel Xeon).", "rev-vdW-DF2 single point of a molecule in the DFT code, with a search for lower electronic states, 3 runs (2 to 8 atoms): 16 to 34 s each on 8 vCPUs (AMD EPYC, Intel Xeon).", "optB88-vdW single point of a molecule in the DFT code, with a search for lower electronic states, 3 runs (2 to 8 atoms): 16 to 35 s each on 8 vCPUs (AMD EPYC, Intel Xeon).", "HSE06-D3(BJ) single point of a molecule in the DFT code, with a search for lower electronic states, 3 runs (2 to 8 atoms): 35 to 38 s each on 8 vCPUs (Intel Xeon).", "ωB97M-V single point of a molecule in the DFT code, with a search for lower electronic states, 3 runs (2 to 8 atoms): 86 to 198 s each on 8 vCPUs (Intel Xeon).", "rev-vdW-DF2 single point, with a search for lower electronic states, 2 runs (105 to 113 atoms): 24 to 25 s each on 16 vCPUs (AMD EPYC).", "optB88-vdW single point, with a search for lower electronic states, 2 runs (105 to 113 atoms): 23 to 34 s each on 16 vCPUs (AMD EPYC, Intel Xeon).", "HSE06-D3(BJ) single point, with a search for lower electronic states (105 atoms): 13 s on one H200.", "ωB97M-V single point, with a search for lower electronic states (105 atoms): 25 s on one H200.", "rev-vdW-DF2 single points on 4 structures in the DFT code, with a search for lower electronic states (113 atoms): 265 s on 16 vCPUs (Intel Xeon).", "optB88-vdW single points on 4 structures in the DFT code, with a search for lower electronic states (113 atoms): 91 s on 16 vCPUs (AMD EPYC).", "HSE06-D3(BJ) single points on 4 structures in the DFT code, with a search for lower electronic states (113 atoms): 411 s on 16 vCPUs (AMD EPYC).", "ωB97M-V single points on 4 structures in the DFT code, with a search for lower electronic states (113 atoms): 1,567 s on 16 vCPUs (AMD EPYC).", "rev-vdW-DF2 single points on 5 structures in the DFT code, with a search for lower electronic states (113 atoms): 124 s on 16 vCPUs (AMD EPYC).", "optB88-vdW single points on 5 structures in the DFT code, with a search for lower electronic states (113 atoms): 180 s on 16 vCPUs (AMD EPYC).", "HSE06-D3(BJ) single points on 5 structures in the DFT code, with a search for lower electronic states (113 atoms): 1,282 s on 16 vCPUs (Intel Xeon).", "ωB97M-V single points on 5 structures in the DFT code, with a search for lower electronic states (113 atoms): 1,630 s on 16 vCPUs (AMD EPYC).", "r²SCAN+rVV10 force constants by finite differences in the DFT code, 9 runs (105 to 113 atoms): 101 to 1,409 s each on 16 vCPUs (AMD EPYC, Intel Xeon).", "r²SCAN+rVV10 force constants by finite differences in the DFT code, 2 runs (2 to 8 atoms): 37 to 207 s each on 8 vCPUs (AMD EPYC).", "HSE06-D3(BJ) single point, with a search for lower electronic states (113 atoms): 161 s on 16 vCPUs (AMD EPYC).", "ωB97M-V single point, with a search for lower electronic states (113 atoms): 312 s on 16 vCPUs (AMD EPYC)."]}